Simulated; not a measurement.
{"formula": "K2MnHf2Se6", "space_group": "C2/m", "property": "orbital make-up of the electronic states", "method": {"name": "r²SCAN+rVV10, with Löwdin's projections of the states", "program": "our DFT code", "known_error": "In our tests on 61 crystals, our DFT code and VASP agreed within 0.05 eV on a centre and 1 point on a share nine times in ten, but another choice of orbitals often changes a share by 10 to 60% of itself, and typically moves a centre by 0.1 eV, or by 0.3 for an early metal's d and 0.7 for a metal's p."}, "notes": ["Our DFT code projects the states on free atoms' orbitals, made orthogonal by Löwdin's method, and our own script averages over energy, so counts and shares are approximate.", "A shell's centre is the mean energy of the middle 80% of its filled states, over all its element's atoms, and its marks are the means around their 10% and 90% points. Its count includes its share of the bonds, so a formally empty shell has one too.", "Energies are from the valence-band top, and states are counted down to −12 eV, or −17 for K 3p, Hf 5d and Se 4p. A shell may have gaps between its marks, so its centre is a mean and needn't be a level. Weight in a distant band can pull a mark far out, and the centre too.", "The shares of the highest filled and the lowest empty state are means over any states that are degenerate with them. Those within 0.3 eV can differ, since a flatter band nearby can outweigh that state.", "The rest of the states lies in shells that aren't named, such as most elements' outer s, or in no orbital, as between the atoms. Most metals' empty p shells aren't projected on, so their neighbours' counts and shares take in part of that weight.", "These states are calculated without spin–orbit coupling, which would split Hf 5d and Se 4p.", "The remaining notes are on the crystal's structure and ground state.", "Without a U, the gap in r²SCAN+rVV10 of a compound with moments on an open d shell can be several times too narrow.", "r²SCAN+rVV10 can choose the wrong magnetic order, or give one to a crystal that really has none."], "structure": {"cell": {"a": 6.69, "b": 11.592, "c": 8.006, "beta": 105.79}, "sites": [["K", "4g", 0, 0.1639, 0], ["Mn", "2c", 0, 0, 0.5], ["Hf", "4h", 0, 0.3329, 0.5], ["Se", "4i", 0.2785, 0, 0.3037], ["Se", "8j", 0.2342, 0.1689, 0.6958]], "relaxed_in": "r²SCAN+rVV10", "starting_structure": "a calculated one from the Alexandria database"}, "values": {"filled_shells": {"K 3p": {"electrons_per_atom": 6.0, "centre_eV": -13.97, "lower_mark_eV": -14.1, "upper_mark_eV": -13.6}, "Mn 3d": {"electrons_per_atom": 5.3, "centre_eV": -2.72, "lower_mark_eV": -3.8, "upper_mark_eV": -0.8}, "Hf 5d": {"electrons_per_atom": 2.6, "centre_eV": null, "lower_mark_eV": null, "upper_mark_eV": -1.7}, "Se 4p": {"electrons_per_atom": 4.8, "centre_eV": -2.5, "lower_mark_eV": -4.1, "upper_mark_eV": -0.9}}, "shares_within_0.3_eV_of_the_valence_band_top_percent": {"Se 4p": 66, "Mn 3d": 24, "Hf 5d": 7, "the rest": 4}, "shares_within_0.3_eV_of_the_conduction_band_bottom_percent": {"Hf 5d": 64, "Se 4p": 13, "Mn 3d": 10, "the rest": 13}, "shares_of_the_highest_filled_state_percent": {"Se 4p": 71, "Mn 3d": 23, "Hf 5d": 3, "the rest": 3}, "shares_of_the_lowest_empty_state_percent": {"Hf 5d": 63, "Se 4p": 13, "Mn 3d": 11, "the rest": 13}}, "ground_state": {"method": "r²SCAN+rVV10", "program": "our DFT code", "energy_above_hull_meV_per_atom": 0, "magnetic_order": "antiferromagnetic"}, "notes_on_the_results": {"notes": ["Part of Hf 5d lies far down, among the s bands, which pull its lower mark down to −10.8 eV, and can pull its centre too, which comes out at −3.62 eV, so neither is given as a value.", "The highest energy at which K 3p holds most of the states is −13.79 eV, and the next band begins 0.15 eV above that."]}, "run_times": {"this_property": ["Our DFT code, r²SCAN+rVV10 single point with density of states (22 atoms, 36 k-points, 378-point k-mesh for the density of states, spin-polarised): 5.2 min on 16 vCPUs (AMD EPYC)."]}}